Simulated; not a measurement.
{"formula": "MgIn2TiO6", "space_group": "R3", "property": "elastic stiffness", "method": {"name": "r²SCAN, from the stresses under strains of about 1% with the atoms relaxed, at 0 K", "program": "our DFT code", "known_error": "In our tests of r²SCAN on semiconductors and insulators without moments, the bulk modulus was typically 6% from the measured one (167 crystals), and the shear modulus 4%, mostly too high (57)."}, "notes": ["The constants are the independent ones, in Voigt's notation, with x along a and y in the plane of a and b.", "The first three moduli are a polycrystal's, as Hill's means of Reuss's and Voigt's bounds, and they give the sound speeds and the Debye temperature. The hydrostatic bulk modulus is a single crystal's, in the limit of zero pressure. The minimum conductivity is Cahill's estimate of what vibrations alone would carry in the same solid fully disordered, at high temperature, and isn't the crystal's.", "An elastically stable crystal can still have unstable vibrations.", "The remaining notes are on the crystal's structure and ground state.", "In a wide-gap oxide of Ti, V, Nb, Ta, Mo or W, the gap in r²SCAN is typically 0 to 15% below the measured edge of absorption, by our tests."], "values": {"bulk_modulus_GPa": 164, "shear_modulus_GPa": 76.4, "young_modulus_GPa": 198, "poisson_ratio": 0.3, "elastically_stable": true, "elastic_constants_GPa": {"C11": 305, "C12": 142, "C13": 94.7, "C33": 230, "C44": 70.3, "C14": 14.6, "C15": 2.3}, "density_g_per_cm3": 5.8, "hydrostatic_bulk_modulus_GPa": 161, "bulk_modulus_bounds_GPa": [161, 167], "shear_modulus_bounds_GPa": [74.7, 78.2], "universal_anisotropy_index": 0.28, "bulk_over_shear_modulus": 2.14, "young_moduli_along_x_y_z_GPa": [219, 219, 190], "linear_compressibilities_along_x_y_z_per_TPa": [1.59, 1.59, 3.04], "longitudinal_sound_speed_km_per_s": 6.77, "transverse_sound_speed_km_per_s": 3.63, "mean_sound_speed_km_per_s": 4.05, "debye_temperature_K": 536, "minimum_lattice_thermal_conductivity_W_per_m_K": 1.5}, "structure": {"cell": {"a": 5.292, "c": 14.084}, "sites": [["Mg", "3a", 0, 0, 0], ["In", "3a", 0, 0, 0.2188], ["In", "3a", 0, 0, 0.7144], ["Ti", "3a", 0, 0, 0.502], ["O", "9b", 0.0045, 0.3776, 0.772], ["O", "9b", 0.0237, 0.7215, 0.6011]], "relaxed_in": "r²SCAN", "starting_structure": "a calculated one from the Alexandria database"}, "ground_state": {"method": "r²SCAN", "program": "our DFT code", "energy_above_hull_meV_per_atom": 54, "magnetic_order": "none"}, "repeats": [{"of": "small strains", "report": ["VASP relaxed and strained the crystal again, in r²SCAN.", "Elastic constants in GPa (atoms relaxed under strains of about 1%, x along a and y in the plane of a and b): C₁₁ = 306, C₁₂ = 143, C₁₃ = 95.5, C₃₃ = 232, C₄₄ = 70.8, C₁₄ = 14.7, C₁₅ = 2.3.", "A polycrystal, by Hill's mean: bulk modulus 165 GPa, shear modulus 77.0 GPa, Young's modulus 200 GPa, Poisson's ratio 0.30."], "run_times": {"this_calculation": ["The learned potential PET-OMat, finite-difference Hessian to precondition DFT's relaxation, 5 runs (10 atoms): 9 to 11 s each on 4 vCPUs (AMD EPYC), summing to 50 s."]}}], "run_times": {"this_property": ["Our DFT code, r²SCAN relaxation in a fixed cell for the elastic constants, 5 runs (10 atoms, 196 k-points): from 9 s (3 steps) to 24 s (5 steps) on 16 vCPUs (AMD EPYC), summing to 94 s."]}}